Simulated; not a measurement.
{"formula": "KNaTiO3", "space_group": "C2/c", "property": "infrared spectrum", "method": {"name": "r²SCAN, from the harmonic vibrations at Γ and the Born charges", "program": "dft", "known_error": "In our tests of r²SCAN on 200 measured infrared and Raman lines of 41 crystals, half of the frequencies were within 1.6% and nine in ten within 7%, soft ones worst, but no intensity was compared with a measurement."}, "notes": ["By symmetry, the optical modes are 7Ag + 11Bg, seen in Raman spectra alone; and 6Au + 9Bu, seen in infrared spectra alone.", "Only a few kinds of bond are examined in naming a mode's motion, so it may also stretch others.", "The lines are at their harmonic, transverse frequencies. Stability away from Γ wasn't calculated. Intensities are areas, averaged over directions and for a mole of the formula as it's written. A relative one has the largest as 100, and is null where symmetry forbids the line. Brackets give the direction of the field that is absorbed. Only the main shares of the kinetic energy are given.", "The remaining notes are on the crystal's structure and ground state.", "In a wide-gap oxide of Ti, V, Nb, Ta, Mo or W, the gap in r²SCAN is typically 0 to 15% below the measured edge of absorption, by our tests."], "structure": {"cell": {"a": 5.763, "b": 10.953, "c": 5.457, "beta": 97.42}, "sites": [["K", "4e", 0, 0.237, 0.25], ["Na", "4e", 0, 0.9227, 0.25], ["Ti", "4e", 0, 0.5532, 0.25], ["O", "4e", 0, 0.7142, 0.25], ["O", "8f", 0.215, 0.4755, 0.4959]], "relaxed_in": "r²SCAN", "starting_structure": "a calculated one from the Materials Project"}, "values": {"infrared_active_lines": 15, "strongest_line_cm-1": 359, "its_intensity_km_per_mol": 1157, "total_intensity_km_per_mol": 3818, "highest_polar_longitudinal_frequency_cm-1": 866, "lines": [{"frequency_cm-1": 71, "symmetry": "Bg", "relative_intensity": null, "raman_active": true, "kinetic_energy": "O 52%, K 32%"}, {"frequency_cm-1": 101, "symmetry": "Bu (⊥ b)", "relative_intensity": 3, "raman_active": false, "kinetic_energy": "K 70%"}, {"frequency_cm-1": 105, "symmetry": "Ag", "relative_intensity": null, "raman_active": true, "kinetic_energy": "K 97%"}, {"frequency_cm-1": 125, "symmetry": "Au (∥ b)", "relative_intensity": 7, "raman_active": false, "kinetic_energy": "K 73%, O 17%"}, {"frequency_cm-1": 133, "symmetry": "Bu (⊥ b)", "relative_intensity": 4, "raman_active": false, "kinetic_energy": "K 45%, O 39%"}, {"frequency_cm-1": 135, "symmetry": "Bg", "relative_intensity": null, "raman_active": true, "kinetic_energy": "K 87%"}, {"frequency_cm-1": 138, "symmetry": "Bg", "relative_intensity": null, "raman_active": true, "kinetic_energy": "K 70%, O 26%"}, {"frequency_cm-1": 158, "symmetry": "Bu (⊥ b)", "relative_intensity": 2, "raman_active": false, "kinetic_energy": "O 39%, K 32%, Ti 17%"}, {"frequency_cm-1": 198, "symmetry": "Bg", "relative_intensity": null, "raman_active": true, "kinetic_energy": "Ti 52%, O 41%"}, {"frequency_cm-1": 212, "symmetry": "Ag", "relative_intensity": null, "raman_active": true, "kinetic_energy": "O 88%"}, {"frequency_cm-1": 218, "symmetry": "Bu (⊥ b)", "relative_intensity": 18, "raman_active": false, "kinetic_energy": "O 79%, Na 19%"}, {"frequency_cm-1": 225, "symmetry": "Ag", "relative_intensity": null, "raman_active": true, "kinetic_energy": "Na 66%, O 17%, Ti 16%"}, {"frequency_cm-1": 232, "symmetry": "Bu (⊥ b)", "relative_intensity": 9, "raman_active": false, "kinetic_energy": "Na 43%, O 37%, Ti 18%"}, {"frequency_cm-1": 239, "symmetry": "Bg", "relative_intensity": null, "raman_active": true, "kinetic_energy": "Na 79%"}, {"frequency_cm-1": 247, "symmetry": "Bg", "relative_intensity": null, "raman_active": true, "kinetic_energy": "Na 90%"}, {"frequency_cm-1": 252, "symmetry": "Au (∥ b)", "relative_intensity": 6, "raman_active": false, "kinetic_energy": "Na 83%"}, {"frequency_cm-1": 260, "symmetry": "Bg", "relative_intensity": null, "raman_active": true, "kinetic_energy": "O 68%, Ti 28%"}, {"frequency_cm-1": 285, "symmetry": "Bu (⊥ b)", "relative_intensity": 10, "raman_active": false, "kinetic_energy": "Na 68%, O 20%"}, {"frequency_cm-1": 308, "symmetry": "Ag", "relative_intensity": null, "raman_active": true, "kinetic_energy": "Ti 52%, O 26%, Na 22%"}, {"frequency_cm-1": 342, "symmetry": "Bg", "relative_intensity": null, "raman_active": true, "kinetic_energy": "O 83%"}, {"frequency_cm-1": 344, "symmetry": "Bu (⊥ b)", "relative_intensity": 38, "raman_active": false, "kinetic_energy": "O 76%, Ti 19%"}, {"frequency_cm-1": 359, "symmetry": "Bu (⊥ b)", "relative_intensity": 100, "raman_active": false, "kinetic_energy": "O 83%", "motion": "stretches Ti–O"}, {"frequency_cm-1": 399, "symmetry": "Au (∥ b)", "relative_intensity": 0, "raman_active": false, "kinetic_energy": "O 91%"}, {"frequency_cm-1": 416, "symmetry": "Ag", "relative_intensity": null, "raman_active": true, "kinetic_energy": "O 99%", "motion": "stretches Ti–O"}, {"frequency_cm-1": 428, "symmetry": "Bg", "relative_intensity": null, "raman_active": true, "kinetic_energy": "Ti 56%, O 40%"}, {"frequency_cm-1": 456, "symmetry": "Au (∥ b)", "relative_intensity": 2, "raman_active": false, "kinetic_energy": "O 91%"}, {"frequency_cm-1": 521, "symmetry": "Bg", "relative_intensity": null, "raman_active": true, "kinetic_energy": "O 94%", "motion": "stretches Ti–O"}, {"frequency_cm-1": 596, "symmetry": "Bu (⊥ b)", "relative_intensity": 51, "raman_active": false, "kinetic_energy": "O 53%, Ti 46%", "motion": "stretches Ti–O"}, {"frequency_cm-1": 633, "symmetry": "Bg", "relative_intensity": null, "raman_active": true, "kinetic_energy": "O 71%, Ti 29%", "motion": "stretches Ti–O"}, {"frequency_cm-1": 646, "symmetry": "Ag", "relative_intensity": null, "raman_active": true, "kinetic_energy": "O 93%", "motion": "stretches Ti–O"}, {"frequency_cm-1": 677, "symmetry": "Au (∥ b)", "relative_intensity": 25, "raman_active": false, "kinetic_energy": "O 85%", "motion": "stretches Ti–O"}, {"frequency_cm-1": 768, "symmetry": "Au (∥ b)", "relative_intensity": 55, "raman_active": false, "kinetic_energy": "O 80%, Ti 20%", "motion": "stretches Ti–O"}, {"frequency_cm-1": 806, "symmetry": "Ag", "relative_intensity": null, "raman_active": true, "kinetic_energy": "O 76%, Ti 24%", "motion": "stretches Ti–O"}]}, "ground_state": {"method": "r²SCAN", "program": "dft", "energy_above_hull_meV_per_atom": 0, "magnetic_order": "none"}, "notes_on_the_results": {"notes": ["The Born charges, as means over directions and each element's atoms, are 1.18 for K, 1.12 for Na, 3.64 for Ti and −1.98 for O. A line's dipole needn't follow from the mean Born charges, since their principal values run from 2.33 to 5.35 for Ti and from −3.30 to −0.94 for O."]}, "run_times": {"this_property": ["r²SCAN DFPT Γ-point phonons, permittivity and Born charges with their ground state (12 atoms, 64 k-points, further k-points of its own for the field's response): 21 s on 16 vCPUs (AMD EPYC)."]}}